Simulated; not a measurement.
{"formula": "MnIrPd6", "space_group": "Fm-3m", "property": "electric field gradients and quadrupole couplings", "method": {"name": "r²SCAN", "program": "our DFT code", "known_error": "In our tests on 74 crystals, none a known magnet or with a U, 83 quadrupole couplings lay typically 10% from the measured ones, but small ones can be far off, and in four salts with nearly degenerate d orbitals Fe's Mössbauer splittings were mostly 1.6 to 3 times too large."}, "notes": ["The gradients are for atoms at rest. Vzz is the tensor's principal value of largest size. A coupling is the size of eQVzz/h, for the isotope's tabulated quadrupole moment Q (Stone, IAEA, INDC(NDS)-0833, 2021).", "Spin–orbit coupling is left out, which can move the gradients at and beside Ir. In our tests it moved some heavy elements' by next to nothing, and Bi's in Bi₂Se₃ by over half.", "The gradient at Pd is what is left of large parts that cancel. In our repeats of gradients over 0.3 × 10²¹ V/m² that passed our other checks, our DFT code's and VASP's sizes differed by over a quarter at 3 of 36 sites of Pd and 12 of 55 of Pt.", "The remaining notes are on the crystal's structure and ground state.", "r²SCAN can give a metal moments that are too large, or that the real one lacks, and can choose the wrong order."], "caution": "Some of these results are doubtful; see the notes after them.", "structure": {"cell": {"a": 7.788}, "sites": [["Mn", "4a", 0, 0, 0], ["Ir", "4b", 0.5, 0.5, 0.5], ["Pd", "24d", 0, 0.25, 0.25]], "relaxed_in": "r²SCAN", "starting_structure": "a calculated one from the Open Quantum Materials Database"}, "values": {"sites": {"Mn": {"Vzz_1e21_V_per_m2": -0.14, "asymmetry": 0.0, "isotope": "55Mn", "quadrupole_coupling_size_MHz": 1.08, "highest_NQR_line_MHz": 0.324}, "Ir": {"Vzz_1e21_V_per_m2": null}, "Pd": {"Vzz_1e21_V_per_m2": -2.56, "asymmetry": 0.53, "Vzz_axis": "along ⟨100⟩", "isotope": "105Pd", "quadrupole_coupling_size_MHz": 40.9, "highest_NQR_line_MHz": 11.7}}}, "ground_state": {"method": "r²SCAN", "program": "our DFT code", "energy_above_hull_meV_per_atom": 58, "magnetic_order": "antiferromagnetic"}, "notes_on_the_results": {"notes": ["In 10²¹ V/m², Vzz comes out as −0.43 (asymmetry 0.00) at Ir. That isn't given as a value, since this run lacks the harder PAW data that we use for that element.", "At Pd, a coarser mesh of k-points changes the gradient by 7%.", "By Löwdin's projections, Pd's d orbitals hold 9.31 electrons, and dxy + dx²−y² − (dxz + dyz)/2 − dz² is −0.01, with z along the axis of Vzz. These counts move charge from anions to cations, so they compare only between sites with like neighbours, and to about 0.03 electron. A positive imbalance makes Vzz more positive, but uneven p orbitals, which aren't counted, often outweigh it.", "At Mn, a coarser mesh of k-points may change the gradient by up to a quarter, or by 0.04 × 10²¹ V/m² where it is small.", "The gradients are those of the magnetic state, whose order, uneven filling of the orbitals or slight distortion can give a site a gradient or an asymmetry that the structure's symmetry forbids. Where it makes a site's atoms differ, the largest is given. Vzz runs from −2.56 to −2.45 at Pd. An NQR line leaves out the hyperfine field of that order, which would split it."]}, "run_times": {"this_property": ["Our DFT code, r²SCAN single point with electric field gradients, 2 runs (16 atoms, spin-polarised): 62 s (392 k-points) and 88 s (768 k-points) on 16 vCPUs (AMD EPYC).", "Our DFT code, r²SCAN single point (16 atoms, 512 k-points, spin-polarised): 62 s on 16 vCPUs (AMD EPYC).", "Together these used 57 vCPU-minutes."]}}